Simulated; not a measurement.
{"subject": "Diffusion of one Co adatom on two layers of pseudomorphic Pt on Ru(0001)", "series": ["Adatoms on two layers of pseudomorphic Pt on Ru(0001), in which the adatom changes", "Co adatoms on Ru(0001), with a pseudomorphic cap beneath them, in which the cap changes"], "substrate": "The cell has Pt₃₂Ru₄₈ and one adatom, in 10.79 × 10.79 Å at 60°, and is 24.0 Å high. It was cut from the hcp crystal (a = 2.697 Å in r²SCAN+rVV10, and r²SCAN+rVV10's c/a of 1.577), with close-packed rows along x, and its lowest 32 atoms are held. The added element's arrangement is a chosen model, begun on the sites that continue the metal's own stacking, and wasn't compared with others, such as mixed, clustered or misfitted ones. The clean slab was relaxed in each semilocal method, also from one random shake, which found nothing lower by over 0.02 eV. No other reconstruction was tried, whatever the real face does.", "method": {"r²SCAN+rVV10": "Plane-wave PAW in the DFT code, with a cutoff of 570 eV (the middle of a smooth one), 3 × 3 k-points centred on Γ, Gaussian smearing of 0.15 eV extrapolated to zero, and a dipole correction. Spin is collinear, with a free moment. Each site and saddle is converged to 0.03 eV/Å on DFT's own forces, and each saddle's DFT curvature along its path is negative or nearly zero, unless a doubt says otherwise. Forces had an SCF tolerance of 1e-6 eV an atom, which is looser than the default. Each energy had the default, and the program's search for lower electronic states.", "PBEsol": "Converged in the same way at its own lattice constant (-0.2%), with a cutoff of 420 eV. Its points began at r²SCAN+rVV10's, and it had no search of its own for other sites or paths.", "RPBE": "Converged in the same way at its own lattice constant (+1.4%), with a cutoff of 420 eV. Its points began at r²SCAN+rVV10's, and it had no search of its own for other sites or paths.", "search": "The learned potential PET-OMat-S v1.0.0, corrected to this case's 17 r²SCAN+rVV10 points, proposed the structures. From 6 unlike places it found 2 sites and traced 1 path between sites, and 4 exchanges with one surface atom, of which DFT followed the lowest if it came within about 0.6 eV of the hops. Every energy here is DFT's, but which sites a saddle joins, and the stability of each point in other directions, rest on that corrected potential. An exchange that DFT didn't follow can still end far below the adatom's lowest site.", "left_out": "The energies have no zero-point or thermal part, and no spin–orbit coupling. The cell is neutral, and the surface has no defects but those named."}, "known_errors": ["No measurement on a strained, capped, alloyed or partly covered metal was compared. Against 87 measured barriers on flat faces, mostly of metals, r²SCAN+rVV10's median error is 26% (0.08 eV), more often too high than too low, which misses our mark of 20%. Between cases that share an adatom or a substrate and differ by over 0.1 eV, it has the right order in 169 of 186 pairs, with a mean error of 47% of the mean difference. The measurements have errors too, and those of different laboratories sometimes differ severalfold. On the 67 that all three have, the median errors are 25% in r²SCAN+rVV10, 26% in PBEsol and 19% in RPBE.", "Against 26 measured adsorption energies of metal atoms, nearly all on metals, r²SCAN+rVV10's median error is 26% (0.53 eV; always guessing the measured median gives 15%), and it binds too strongly in 21. That misses our mark of 10%.", "A harder search from other starts, begun on another potential, was made for 24 random cases of this sort. It changed none of 31 barriers by over 0.03 eV, and 2 more had a value in only one of the searches. Rearranged structures are only met by chance, and it met one over 0.1 eV below the usual search's lowest in 1 of those cases. In one its lowest site was 1.6 eV (20%) higher.", "In 15 random cases on flat metals, two more layers with a finer k-mesh and more vacuum changed barriers by a mean of 0.01 eV (2% of their mean size) and at most 0.03 eV, and adsorption energies by a mean of 0.04 eV (1% or less of their mean size) and at most 0.14 eV. In 1 case the larger cell gave no barrier. In one more the two cells' lowest sites were unlike structures, 2.8 eV apart.", "In 11 random cases on flat metals, a wider cell changed barriers by a mean of 0.01 eV (3% of their mean size) and at most 0.07 eV, and adsorption energies by a mean of 0.04 eV (1% of their mean size) and at most 0.11 eV. In one more the two cells' lowest sites were unlike structures, 1.1 eV apart."], "meanings": "An adsorption energy is from the clean slab and the free atom, and is negative where the atom binds. A barrier for hopping is the highest saddle on the lowest route that was found from the adatom's lowest site to a copy of it, less that site's energy. A structure counts as rearranged, and not as a site, if an atom of the slab has left its place, or if the adatom lies over 2 Å below where it would touch the slab from above (by covalent radii).", "doubts": ["Some of these results are doubtful; see the notes after them."], "energies_eV": {"barrier for hopping, in the easiest direction": {"r²SCAN+rVV10": 0.16, "PBEsol": 0.221, "RPBE": 0.17}, "adsorption energy": {"r²SCAN+rVV10": -4.069, "PBEsol": -4.365, "RPBE": -3.303}}, "not_found": ["The adsorption energy in the rearranged structure isn't given in r²SCAN+rVV10, as a structure that it uses has a whole endless row of the surface slid along, which only so small a cell allows."], "agreement_between_methods": ["The barrier for hopping spans 0.061 eV among these 3 methods, or 33% of their mean size.", "The adsorption energy spans 1.062 eV among these 3 methods, or 27% of their mean size.", "They agree on the sign of each energy that more than one of them gives."], "rates_per_second": {"about": "At 25, 100, 250 and 400 °C, for crossing one copy of that saddle from the site that its barrier counts from, by transition-state theory with no tunnelling or recrossing. Every method takes r²SCAN+rVV10's prefactors, which treat the adatom alone, on a held slab, as a quantum harmonic oscillator. The prefactors haven't been checked against measurements, and an error of 0.1 eV in a barrier changes a rate 49-fold at 25 °C and 5.6-fold at 400 °C.", "hopping, in the easiest direction": {"prefactor": "2.4e12, 2.4e12, 2.4e12, 2.4e12 (from vibrations of 3.3, 3.5 and 7.1 THz at the site, and 4.7 and 7.2 THz across the saddle)", "note": "The barrier is under 3 kT from 400 °C in r²SCAN+rVV10 and RPBE. The motion is then no longer by separate hops, and the rate is only a scale.", "r²SCAN+rVV10": "4.8e9, 1.7e10, 6.9e10, 1.5e11", "PBEsol": "4.4e8, 2.5e9, 1.8e10, 5.3e10", "RPBE": "3.2e9, 1.2e10, 5.5e10, 1.3e11", "fastest_over_slowest": "11, 6.7, 3.9, 2.9"}}, "routes_in_r²SCAN+rVV10": {"barrier for hopping, in the easiest direction": "Routes of this height span the whole plane. On the corrected potential one of them has 2 moves, of 1.5 and 1.5 Å, and advances by (2.7, 0.0) Å."}, "sites_and_saddles_in_r²SCAN+rVV10": {"lowest site": {"place": "an fcc hollow (above no atom of the second layer)", "nearest_neighbours_A": "2 Pt at 2.43, 1 Pt at 2.45", "height_over_the_clean_slab's_outermost_atom_A": 1.92, "most_displaced_atom_of_the_slab": "Pt, by 0.09 Å", "adatom's_Bader_charge_e": 0.67, "adatom's_Hirshfeld_moment_muB": 2.47, "cell's_moment_muB": 2.79, "change_in_the_work_function_eV": -0.86, "atoms_around_the_adatom_A": "Co 0.00 0.00 0.00; Pt 0.01 1.58 -1.84; Pt -1.37 -0.80 -1.84; Pt 1.40 -0.81 -1.84; Pt -2.70 1.55 -1.90; Pt 2.72 1.55 -1.91; Pt 0.01 -3.13 -1.91"}, "saddle of the hop": {"energy_over_the_lowest_site_eV": 0.16, "place": "a bridge", "nearest_neighbours_A": "2 Pt at 2.38", "height_over_the_clean_slab's_outermost_atom_A": 1.89, "most_displaced_atom_of_the_slab": "Pt, by 0.14 Å", "adatom's_Bader_charge_e": 0.68, "adatom's_Hirshfeld_moment_muB": 2.47, "cell's_moment_muB": 2.78, "change_in_the_work_function_eV": -0.84, "adatom's_rough_share_of_the_motion_along_the_path": 0.91, "atoms_around_the_adatom_A": "Co 0.00 0.00 0.00; Pt -0.70 -1.25 -1.90; Pt 0.73 1.23 -1.90; Pt -1.98 1.14 -1.76; Pt 2.02 -1.16 -1.76; Pt -3.37 -1.18 -1.89; Pt -0.66 3.51 -1.89; Pt 0.70 -3.53 -1.89; Pt 3.41 1.16 -1.89"}, "other site 1": {"energy_over_the_lowest_site_eV": 0.013, "place": "an hcp hollow (above an atom of the second layer)", "nearest_neighbours_A": "2 Pt at 2.43, 1 Pt at 2.45", "height_over_the_clean_slab's_outermost_atom_A": 1.92, "most_displaced_atom_of_the_slab": "Pt, by 0.09 Å", "adatom's_Bader_charge_e": 0.68, "adatom's_Hirshfeld_moment_muB": 2.49, "cell's_moment_muB": 3.13, "change_in_the_work_function_eV": -0.86, "atoms_around_the_adatom_A": "Co 0.00 0.00 0.00; Pt 1.37 0.80 -1.84; Pt -0.01 -1.59 -1.84; Pt -1.40 0.80 -1.85; Pt 2.70 -1.56 -1.90; Pt -0.01 3.13 -1.90; Pt -2.72 -1.56 -1.90"}, "rearranged structure": {"nearest_neighbours_A": "2 Pt at 2.43, 1 Pt at 2.46", "height_over_the_clean_slab's_outermost_atom_A": 1.9, "most_displaced_atom_of_the_slab": "Pt, by 1.60 Å, with its neighbours 1 Co at 2.43, 2 Pt at 2.67, 2 Pt at 2.71, 1 Pt at 2.75, 1 Pt at 2.77, 1 Pt at 2.86, 2 Pt at 2.89 Å", "adatom's_Bader_charge_e": 0.67, "adatom's_Hirshfeld_moment_muB": 2.48, "cell's_moment_muB": 2.84, "change_in_the_work_function_eV": -0.9, "atoms_around_the_adatom_A": "Co 0.00 0.00 0.00; Pt -1.36 0.80 -1.85; Pt 0.02 -1.58 -1.85; Pt 1.41 0.81 -1.85; Pt -2.69 -1.55 -1.91; Pt 0.02 3.13 -1.92; Pt 2.73 -1.55 -1.92"}}, "clean_surface": {"work_function_eV": {"r²SCAN+rVV10": 5.85, "PBEsol": 5.85, "RPBE": 5.57}, "top_layer's_d_band_centre_from_the_Fermi_level_eV": {"r²SCAN+rVV10": {"Pt": -2.4}}}, "free_atom": {"moment_muB": {"r²SCAN+rVV10": 3.0, "PBEsol": 3.0, "RPBE": 3.0}}, "notes_on_the_results": {"doubts": ["The search met a structure in which the atom has gone beneath the surface, or displaced or reacted with its atoms, and which is 0.84 eV lower in r²SCAN+rVV10. So any barriers are those of a metastable adatom, and the barrier to that structure, which wasn't calculated, may be lower.", "At the rearranged structure an atom far from the adatom has moved by 1.6 Å, so its energy probably depends on the cell's size."]}, "run_times": ["r²SCAN+rVV10 relaxation of a bulk metal in the DFT code (2 atoms): 12 s on 8 vCPUs (AMD EPYC).", "r²SCAN+rVV10 relaxation of a clean slab (80 atoms): 767 s on 16 vCPUs (AMD EPYC).", "search for sites and paths on the learned potential PET-OMat-S v1.0.0 (81 atoms): 203 s on 8 vCPUs (AMD EPYC).", "r²SCAN+rVV10 single points that steer the search in the DFT code, 3 runs (81 atoms): 26 to 54 s each on one H100.", "search for sites and paths on the learned potential PET-OMat-S v1.0.0, corrected to the DFT points so far, 2 runs (81 atoms): 104 to 191 s each on 8 vCPUs (AMD EPYC).", "r²SCAN+rVV10 points that settle a minimum, and its search for lower states, in the DFT code, 3 runs (81 atoms): 99 to 158 s each on one H100.", "r²SCAN+rVV10 points that settle a saddle, and its search for lower states, in the DFT code (81 atoms): 96 s on one H100.", "r²SCAN+rVV10 single point of a clean slab, with the search for lower states, in the DFT code (80 atoms): 1,127 s on 16 vCPUs (AMD EPYC).", "r²SCAN+rVV10 states of a free atom in the DFT code (1 atoms): 275 s on 8 vCPUs (AMD EPYC).", "r²SCAN+rVV10 single points for the adatom's vibrations in the DFT code, 2 runs (81 atoms): 57 to 110 s each on one H100.", "PBEsol relaxation of a bulk metal in the DFT code (2 atoms): 8 s on 8 vCPUs (AMD EPYC).", "PBEsol relaxation of a clean slab, 2 runs (80 atoms): 22 to 273 s each on 16 vCPUs (AMD EPYC).", "PBEsol single point of a clean slab, with the search for lower states, in the DFT code (80 atoms): 273 s on 16 vCPUs (AMD EPYC).", "PBEsol states of a free atom in the DFT code (1 atoms): 26 s on 8 vCPUs (AMD EPYC).", "PBEsol points that settle a minimum, and its search for lower states, in the DFT code, 2 runs (81 atoms): 35 to 37 s each on one H100.", "PBEsol points that settle a saddle, and its search for lower states, in the DFT code (81 atoms): 45 s on one H100.", "RPBE relaxation of a bulk metal in the DFT code (2 atoms): 8 s on 8 vCPUs (AMD EPYC).", "RPBE relaxation of a clean slab, 2 runs (80 atoms): 22 to 279 s each on 16 vCPUs (AMD EPYC).", "RPBE single point of a clean slab, with the search for lower states, in the DFT code (80 atoms): 388 s on 16 vCPUs (AMD EPYC).", "RPBE states of a free atom in the DFT code (1 atoms): 30 s on 8 vCPUs (AMD EPYC).", "RPBE points that settle a minimum, and its search for lower states, in the DFT code, 2 runs (81 atoms): 51 to 75 s each on one H100.", "RPBE points that settle a saddle, and its search for lower states, in the DFT code (81 atoms): 40 s on one H100."]}